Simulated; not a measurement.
{"formula": "BaLaMg2Co", "space_group": "P4/mmm", "property": "relaxed structure and formation energy", "method": {"name": "r²SCAN", "program": "dft", "known_error": "On magnetic metals in our tests, it missed measured formation enthalpies by 0.08 eV per atom and volumes by 2% on average. Its competing phases and elements may have used any of our builds. Put on one zero, their energies agreed within 0.13 meV per atom in nine of ten, but about one magnetic run in fifty ended in another state."}, "notes": ["A learned potential took the relaxation's first steps, and DFT finished it. No distortion of lower symmetry was looked for, except any that an order of spins or orbitals brings, so the crystal may be unstable against one.", "The hull is built from a list of measured and predicted phases of these elements, in the same method. Most of those were relaxed by a learned potential and then loosely by DFT, which in a few left the potential's cell as it was.", "In our tests the cohesive energies of 22 transition metals missed by 0.4 eV per atom on average, and a compound carries its elements' errors in proportion.", "The states at the Fermi level are averaged over about 0.1 eV.", "Our list of phases has no other structure of this formula, so none was compared.", "r²SCAN puts the magnetic metals Cr, Fe and Co too low in energy beside many of their compounds, so one that has been made can seem unstable, most of all where that element is among its competing phases. In our tests, the formation energies of CoSb, Co₂P, Zr₂Co, HfCo₂, FeGe, FeSi and Cr₃Si lay about 0.1 to 0.2 eV per atom above measured ones, but those of Pt's alloys with Cr or Fe (CrPt₃, FePt, FePt₃ and Fe₃Pt) lay about as far below."], "caution": "Some of these results are doubtful; see the notes after them.", "structure": {"cell": {"a": 5.37, "c": 5.005}, "sites": [["Ba", "1a", 0, 0, 0], ["La", "1c", 0.5, 0.5, 0], ["Mg", "2e", 0, 0.5, 0.5], ["Co", "1d", 0.5, 0.5, 0.5]], "relaxed_in": "r²SCAN", "before_relaxation": {"source": "a calculated one from the Alexandria database", "space_group": "P4/mmm", "cell": {"a": 5.362, "c": 5.032}, "sites": [["Ba", "1a", 0, 0, 0], ["La", "1c", 0.5, 0.5, 0], ["Mg", "2e", 0, 0.5, 0.5], ["Co", "1d", 0.5, 0.5, 0.5]]}}, "values": {"formation_energy_eV_per_atom": -0.004, "energy_above_hull_meV_per_atom": 87, "cohesive_energy_eV_per_atom": 2.83, "band_gap_eV": 0.0, "states_at_fermi_level_per_eV_per_atom": 0.55, "unenhanced_sommerfeld_coefficient_mJ_per_K2_per_mol_of_atoms": 1.3, "density_g_per_cm3": 4.42, "volume_Å3_per_atom": 28.87, "magnetic_order": "antiferromagnetic", "kind_of_order_is_decided_in_this_method": true, "net_moment_μB_per_formula_unit": 0.0, "dimensions_of_bonding": 3, "is_polar": false, "nearest_neighbours_Å": {"La–Co": 2.5, "Mg–Co": 2.69, "Ba–Mg": 3.67}, "neighbours": {"Ba": "8 Mg at 3.67 Å and 4 La at 3.80 Å [cuboctahedron]", "La": "2 Co at 2.50 Å (180° apart), 8 Mg at 3.67 Å and 4 Ba at 3.80 Å", "Mg": "2 Co at 2.69 Å (180° apart), 4 Ba at 3.67 Å and 4 La at 3.67 Å", "Co": "2 La at 2.50 Å and 4 Mg at 2.69 Å"}, "shortest_distances_of_other_pairs_Å": {"Mg–Mg": 3.8}, "lowest_mixture_of_other_formulas": [{"formula": "LaMg3", "space_group": "Fm-3m", "share_of_atoms": 0.533, "formation_energy_eV_per_atom": -0.152, "structure_is_from": "the Materials Project"}, {"formula": "LaCo3", "space_group": "R-3m", "share_of_atoms": 0.267, "formation_energy_eV_per_atom": -0.036, "structure_is_from": "Alexandria"}, {"formula": "Ba", "share_of_atoms": 0.2}], "energy_above_that_mixture_meV_per_atom": 87}, "notes_on_the_results": {"notes": ["The formation energy is relative to bcc Ba, double hcp La, hcp Mg and ferromagnetic fcc Co (lower in r²SCAN than its usual form).", "Only some starts reach its moments, and DFT often gives such a metal moments that the real one lacks, so this one's may not be real."]}, "run_times": {"relaxation_and_ground_state": ["The learned potential PET-OMat, first guess at the structure, which DFT may not use (5 atoms): 11 s on 4 vCPUs (AMD EPYC).", "r²SCAN single point, 14 runs: from 6 s (5 atoms, 250 k-points, light settings) to 58 s (5 atoms, 600 k-points, spin-polarised) on 4 vCPUs (Intel Xeon), summing to 6.1 min.", "r²SCAN single point (10 atoms, 300 k-points, spin-polarised): 20 s on 16 vCPUs (Intel Xeon).", "r²SCAN relaxation, 4 runs (5 atoms, 250 k-points, spin-polarised): from 32 s (5 steps) to 1.9 min (6 steps) on 4 vCPUs (Intel Xeon), summing to 4.5 min.", "r²SCAN relaxation (10 atoms, 5×5×5 k-mesh, spin-polarised, 5 steps): 17 s on 16 vCPUs (Intel Xeon).", "r²SCAN single point with band energies (10 atoms, 300 k-points, bands at 94 k-points, spin-polarised): 28 s on 16 vCPUs (Intel Xeon).", "Together these used 61 vCPU-minutes."]}}